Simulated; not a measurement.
{"formula": "SrMg5Bi4", "space_group": "P-3m1", "property": "effective masses", "method": {"name": "r²SCAN+rVV10 without spin–orbit coupling or phonons, as the bare bands' conductivity masses, averaged over each edge's carriers at 300 K", "program": "The DFT code and BoltzTraP2 26.3.1", "known_error": "In our tests on two lead chalcogenides, of whose gaps spin–orbit coupling takes much, masses without it were about four times the measured ones or more."}, "notes": ["A carrier's mass is the harmonic mean over directions.", "The distance to the next band is the least at one k-point, among the states within 0.1 eV of the edge.", "Coordinates of k are in the reciprocal axes of the conventional cell.", "The remaining notes are on the crystal's structure and ground state.", "Without spin–orbit coupling, the gap in r²SCAN+rVV10 of a compound of Pb, Bi or Po can be far wider than the real one, as it is in PbTe and Bi₂Te₃.", "With spin–orbit coupling a gap in r²SCAN+rVV10 is usually too narrow, so it needn't be nearer the real one than the gap without."], "caution": "Some of these results are doubtful; see the notes after them.", "structure": {"cell": {"a": 4.723, "c": 15.323}, "sites": [["Sr", "1a", 0, 0, 0], ["Mg", "1b", 0, 0, 0.5], ["Mg", "2d", "1/3", "2/3", 0.1981], ["Mg", "2d", "1/3", "2/3", 0.6747], ["Bi", "2d", "1/3", "2/3", 0.3935], ["Bi", "2d", "1/3", "2/3", 0.8673]], "relaxed_in": "r²SCAN+rVV10", "starting_structure": "a calculated one, made by putting other elements into a structure from the Materials Project or the Crystallography Open Database and relaxing it with the learned potential PET-OMat"}, "values": {"electron_mass_mₑ": 0.31, "electron_masses_by_direction_mₑ": {"in the ab plane": 0.24, "along c": 0.73}, "electron_density_of_states_mass_mₑ": 1.3, "effective_density_of_conduction_states_at_300_K_per_cm3": 3.7e+19, "conduction_bottom_at": "near k = (0, 0.44, 0.25)", "distance_to_the_next_conduction_band_eV": 0.43, "hole_mass_mₑ": 0.28, "hole_masses_by_direction_mₑ": {"in the ab plane": 0.9, "along c": 0.12}, "hole_density_of_states_mass_mₑ": 0.48, "effective_density_of_valence_states_at_300_K_per_cm3": 8.3e+18, "valence_top_at": "Γ", "distance_to_the_next_valence_band_eV": 0.07}, "ground_state": {"method": "r²SCAN+rVV10", "program": "dft", "energy_above_hull_meV_per_atom": 4, "magnetic_order": "none"}, "notes_on_the_results": {"notes": ["Spin–orbit coupling, which is left out, takes much of HSE06's gap, so the real masses may be far from these, and even several times lighter.", "With spin–orbit coupling HSE06 leaves little or no gap, so the real crystal may be a semimetal without these band edges."]}, "run_times": {"this_property": ["r²SCAN+rVV10 single point with band energies, 2 runs (10 atoms, 98 k-points): 9 s (bands at 1 k-point) and 15 s (bands at 27 k-points) on 4 vCPUs (AMD EPYC).", "r²SCAN+rVV10 single point with band energies, 5 runs (10 atoms, 98 k-points): from 11 s (bands at 253 k-points) to 19 s (bands at 145 k-points) on 16 vCPUs (AMD EPYC), summing to 76 s.", "BoltzTraP2, band interpolation and Boltzmann transport (10 atoms, 6 bands, 635 irreducible k-points): 16 s on 4 vCPUs (Intel Xeon).", "Together these used 23 vCPU-minutes."]}}